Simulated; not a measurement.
{"formula": "Sc4Pd7Ga6", "space_group": "Im-3m", "property": "optical response and colour of a metal", "method": {"name": "r²SCAN", "program": "dft", "known_error": "In our tests on 21 metals, its reflectance near 633 nm missed the measured one by 4 percentage points in the median, but by 19 to 28 in copper, TiN and AuAl₂, and in an earlier test by 38 in VN."}, "notes": ["The spectrum is that of independent particles, without local fields or spin–orbit coupling. The free electrons' damping isn't calculated, but taken as 0.1 eV. The transitions between bands are smeared by 0.1 eV, and their lifetimes, which would smooth peaks and dips, are left out.", "A reflectance is a flat surface's at normal incidence, and the colour is that of its mirror reflection in daylight. They and ε are means over polarisations. The film is free-standing and has that mean ε, and the sunlight is AM1.5G. The sphere is far smaller than the wavelength, and a value for a range is a mean over photon energy. The dip is the lowest clear local minimum from 390 to 750 nm, and its place is only rough.", "The lowest plasmon is taken as the first energy at which ε₁ rises through zero with an ε₂ under 2, or under 5 if that zero is sharp. The strongest peak of energy loss can lie far higher. Over 8 eV ε₁ often grazes zero, so the plasmon can be many eV wide, and another zero could have counted. Its energy hasn't been tested against measurement."], "structure": {"cell": {"a": 8.245}, "sites": [["Sc", "8c", 0.25, 0.25, 0.25], ["Pd", "2a", 0, 0, 0], ["Pd", "12d", 0.25, 0, 0.5], ["Ga", "12e", 0.313, 0, 0]], "relaxed_in": "r²SCAN", "starting_structure": "a calculated one from the Alexandria database"}, "values": {"unscreened_plasma_energy_of_free_electrons_eV": 3.18, "lowest_plasmon_eV": 13.68, "interband_onset_eV": null, "reflectance_percent": {"450 nm": 40, "550 nm": 45, "633 nm": 56, "650 nm": 57}, "permittivity_at_633_nm": {"ε1": -5.1, "ε2": 13}, "dip_in_reflectance": {"wavelength_nm": 420, "reflectance_percent": 39}, "interband_ε2": {"0.5 eV": 60, "0.75 eV": 58, "1 eV": 60, "1.25 eV": 43, "1.5 eV": 23, "2 eV": 12, "3 eV": 10, "5 eV": 7.8}, "plasmonic_quality_−ε1/ε2_at_633_nm": 0.39, "colour_CIELAB": {"L*": 75, "a*": 5, "b*": 7, "C*": 9}, "sunlight_absorbed_by_an_opaque_piece_percent": 40, "daylight_through_a_10_nm_film_percent": 36, "absorption_of_a_small_sphere_in_water_um2_per_um3": {"400 to 700 nm": 21, "700 to 1350 nm": 4.4}, "mean_interband_ε2_from_800_to_2500_nm": 48}, "ground_state": {"method": "r²SCAN", "program": "dft", "energy_above_hull_meV_per_atom": 0, "magnetic_order": "none"}, "notes_on_the_results": {"notes": ["The mean ε₁ first rises through zero at 0.63 eV, but with an ε₂ of 56 that is too damped to count as a plasmon. The lowest zero that is sharp, or has little loss, is the plasmon at 13.68 eV.", "Up to 8 eV, the mean ε₂ of the transitions between bands has a local peak of 14 at 3.8 eV. It is already over 1 at 0.3 eV, the lowest energy that is looked at, so no onset is given. A clear window, in which it stays under 1 just above the plasmon, is looked for only where the plasmon lies under 5 eV.", "The absorption of a small sphere of it in water has no strong, clear peak between 0.5 and 5 eV, but rises to 67 μm² per μm³ by 5 eV. The sphere's plasmon needs ε₁ near −3.5 and a small ε₂."]}, "run_times": {"this_property": ["r²SCAN single point with independent-particle optics (17 atoms, 6×6×6 k-mesh, 264 bands, k·p interpolation between the k-points): 2.1 min on 4 vCPUs (Intel Xeon)."]}}